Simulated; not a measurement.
{"formula": "Cd4ZnO5", "space_group": "I4", "property": "Seebeck coefficient against doping and temperature", "of": {"carriers": "holes"}, "method": {"name": "Boltzmann equation at a constant relaxation time, on HSE06's bands with spin–orbit coupling, as our own script fitted them to its levels and r²SCAN's", "program": "The DFT code and BoltzTraP2 26.3.1", "known_error": "In our tests on 16 doped crystals with gaps under 1 eV in r²SCAN, it missed 66 measured coefficients by 20 μV/K in the median, and nine in ten by under 70."}, "notes": ["BoltzTraP2 interpolated the bands from 542 k-points that symmetry leaves distinct, and misses further points near the edges by about 2 meV.", "Each mass is that of one parabolic band with as many holes and the same conductivity or Seebeck coefficient. Those are of the holes alone, and count the undoped crystal's own among them.", "The values without an axis are for grains of all orientations side by side.", "While one sign of carrier conducts, the coefficient depends on how the relaxation time changes with energy, and not on its length. The second set of values has scattering in proportion to the density of states, which in doped crystals missed measurements by more, nearly always falling short, and sometimes had the wrong sign.", "Doping only moves the Fermi level in the static crystal's bands, which is crude at 10²¹ per cm³. Phonon drag and polarons are left out, and whether the crystal can be so doped or so heated isn't calculated.", "The remaining notes are on the crystal's structure and ground state.", "The gap of an oxide of Zn, Cd, In or tetravalent Sn in r²SCAN is often half the real one."], "caution": "Some of these results are doubtful; see the notes after them.", "structure": {"cell": {"a": 7.285, "c": 4.677}, "sites": [["Cd", "8c", 0.0985, 0.2977, 0], ["Zn", "2a", 0, 0, 0.4823], ["O", "2a", 0, 0, 0.0239], ["O", "8c", 0.0885, 0.2823, 0.5037]], "relaxed_in": "r²SCAN", "starting_structure": "a calculated one from the Alexandria database"}, "values": {"net_doping_per_cm3": [1e+18, 1e+19, 1e+20, 1e+21], "seebeck_coefficient_microvolt_per_K": {"300 K": [728, 531, 338, 173], "600 K": [828, 630, 432, 238], "900 K": [611, 664, 469, 271]}, "seebeck_coefficient_with_scattering_by_density_of_states_microvolt_per_K": {"300 K": [616, 419, 230, 106], "600 K": [744, 571, 376, 204], "900 K": [-632, 219, 436, 252]}, "seebeck_coefficient_by_axis_microvolt_per_K": {"a": {"300 K": [702, 504, 312, 154], "600 K": [812, 614, 417, 228], "900 K": [579, 656, 461, 266]}, "c": {"300 K": [808, 610, 412, 208], "600 K": [854, 655, 457, 255], "900 K": [660, 676, 480, 279]}}, "conductivity_over_relaxation_time_1e18_per_ohm_m_s": {"300 K": [0.024, 0.23, 2.3, 21], "600 K": [0.021, 0.21, 2.1, 21], "900 K": [0.024, 0.2, 2.0, 20]}, "conductivity_over_relaxation_time_by_axis_1e18_per_ohm_m_s": {"a": {"300 K": [0.026, 0.26, 2.6, 21], "600 K": [0.02, 0.2, 2.0, 19], "900 K": [0.022, 0.18, 1.8, 17]}, "c": {"300 K": [0.018, 0.18, 1.8, 23], "600 K": [0.023, 0.23, 2.3, 24], "900 K": [0.029, 0.24, 2.4, 24]}}, "undoped_seebeck_coefficient_microvolt_per_K": {"600 K": -602, "900 K": -376}, "undoped_seebeck_coefficient_with_scattering_by_density_of_states_microvolt_per_K": {"600 K": -810, "900 K": -515}, "undoped_seebeck_coefficient_by_axis_microvolt_per_K": {"a": {"600 K": -618, "900 K": -396}, "c": {"600 K": -572, "900 K": -338}}, "undoped_conductivity_over_relaxation_time_1e18_per_ohm_m_s": {"600 K": 0.00049, "900 K": 0.027}, "undoped_conductivity_over_relaxation_time_by_axis_1e18_per_ohm_m_s": {"a": {"600 K": 0.00049, "900 K": 0.027}, "c": {"600 K": 0.00049, "900 K": 0.028}}, "undoped_carriers_of_each_sign_per_cm3": {"600 K": 2900000000000000.0, "900 K": 1.7e+17}, "fermi_level_below_the_valence_band_top_eV": {"300 K": [-0.14, -0.08, -0.02, 0.05], "600 K": [-0.36, -0.24, -0.12, 0.01], "900 K": [-0.59, -0.41, -0.23, -0.04]}, "conductivity_mass_in_electron_masses": {"300 K": [1.2, 1.2, 1.2, 1.3], "600 K": [1.3, 1.3, 1.3, 1.4], "900 K": [1.4, 1.4, 1.4, 1.4]}, "seebeck_mass_in_electron_masses": {"300 K": [6.2, 6.2, 6.4, 7.6], "600 K": [6.7, 6.7, 6.7, 6.6], "900 K": [5.9, 5.9, 5.9, 5.8]}, "highest_power_factor_over_relaxation_time_1e10_W_per_m_K2_s": {"300 K": 64, "600 K": 120, "900 K": 150}, "doping_at_that_power_factor_per_cm3": {"300 K": 1e+21, "600 K": 1e+21, "900 K": 1e+21}, "seebeck_coefficient_at_that_power_factor_microvolt_per_K": {"300 K": 173, "600 K": 238, "900 K": 271}, "gap_of_these_bands_eV": 1.05}, "ground_state": {"method": "r²SCAN", "program": "dft", "energy_above_hull_meV_per_atom": 51, "magnetic_order": "none"}, "notes_on_the_results": {"notes": ["The bands are r²SCAN's, corrected by a fit to HSE06's own levels at 39 k-points. Near the edges the fit misses a point that is left out of it by about 3 meV, on average.", "The bands have a gap of 1.05 eV, against a gap of 0.20 eV in r²SCAN with spin–orbit coupling.", "Within 0.3 eV of their top, the valence bands have maxima at the zone-boundary point k = (0.5, 0, 0.5) (4 valleys), at the zone-boundary point k = (0.5, 0, 0.5) (4 valleys, in one spin–orbit branch, 0.08 eV lower), at a point near k = (0.48, 0.48, 0.44) (4 valleys, 0.28 eV lower) and at a point near k = (0.26, 0.54, 0.43) (8 valleys, 0.28 eV lower). Here k is in the reciprocal axes of the conventional cell. Valleys with a barrier of under 15 meV between them count as one. Where the coupling parts the spins, a valley that is named for a point may lie beside it.", "The undoped crystal's own electrons and holes change the coefficient by 10 μV/K or more up to 10¹⁸ per cm³ at 900 K, and the second set's often at heavier doping and lower temperature too. Those values hang on the gap, and on giving electrons and holes the same relaxation time.", "The undoped values hang on the gap, and the coefficient above all on the assumption that electrons and holes have the same relaxation time. At 600 K they hold only for a perfect crystal, since a real one's defects can outnumber so few carriers. At 600 K the coefficient can be tens of μV/K off, since the sums count no state over 18 kT from the Fermi level. At 300 K the gap is too wide for the sums to give them.", "The highest power factor is sought among the dopings of 10¹⁷ to 10²¹ per cm³ that give the coefficient the carriers' own sign, and leave the Fermi level within 0.5 eV of the gap. At 300, 600 and 900 K it is still rising at one of those limits."]}, "run_times": {"this_property": ["r²SCAN+SOC single point with band energies, 10 runs (10 atoms, 160 k-points): from 7 s (bands at 9 k-points) to 25 s (bands at 124 k-points) on 16 vCPUs (AMD EPYC), summing to 2.9 min.", "Gaussian-process model of a hybrid's correction to the bands, 3 runs: 2 to 3 s each on 4 vCPUs (AMD EPYC), summing to 7 s.", "HSE06+SOC single point with band energies, 2 runs (10 atoms, 45 k-points, light settings): 81 s (bands at 12 k-points) and 86 s (bands at 18 k-points) on 16 vCPUs (AMD EPYC).", "BoltzTraP2, band interpolation and Boltzmann transport (10 atoms, 14 bands, 542 irreducible k-points): 32 s on 4 vCPUs (AMD EPYC).", "BoltzTraP2, band interpolation and search for valleys (10 atoms, 14 bands, 542 irreducible k-points): 25 s on 4 vCPUs (AMD EPYC).", "Together these used 95 vCPU-minutes."]}}